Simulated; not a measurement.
{"formula": "AgTe3", "space_group": "I4/mmm", "property": "optical response and colour of a metal", "method": {"name": "r²SCAN+rVV10", "program": "dft", "known_error": "In our tests on 21 metals, its reflectance near 633 nm missed the measured one by 4 percentage points in the median, but by 19 to 28 in copper, TiN and AuAl₂, and in an earlier test by 38 in VN."}, "notes": ["The spectrum is that of independent particles, without local fields or spin–orbit coupling. The free electrons' damping isn't calculated, but taken as 0.1 eV. The transitions between bands are smeared by 0.1 eV, and their lifetimes, which would smooth peaks and dips, are left out.", "A reflectance is a flat surface's at normal incidence, and the colour is that of its mirror reflection in daylight. They and ε are means over polarisations. The film is free-standing and has that mean ε, and the sunlight is AM1.5G. The sphere is far smaller than the wavelength, and a value for a range is a mean over photon energy. The dip is the lowest clear local minimum from 390 to 750 nm, and its place is only rough.", "r²SCAN+rVV10 puts the filled d bands of Ag too high, so any transitions from them begin too low, in a true metal by some tenths of an eV.", "The lowest plasmon is taken as the first energy at which ε₁ rises through zero with an ε₂ under 2, or under 5 if that zero is sharp. The strongest peak of energy loss can lie far higher. Over 8 eV ε₁ often grazes zero, so the plasmon can be many eV wide, and another zero could have counted. Its energy hasn't been tested against measurement."], "caution": "The crystal's structure or ground state is in some doubt; see the notes after the results.", "structure": {"cell": {"a": 4.359, "c": 11.896}, "sites": [["Ag", "2a", 0, 0, 0], ["Te", "2b", 0, 0, 0.5], ["Te", "4e", 0, 0, 0.2465]], "relaxed_in": "r²SCAN+rVV10", "starting_structure": "a calculated one from the Alexandria database"}, "values": {"unscreened_plasma_energy_of_free_electrons_eV": 6.44, "least_unscreened_plasma_energy_over_polarisations_eV": 3.6, "polarisation_of_plasmon_and_onset": "across c", "lowest_plasmon_eV": 15.47, "interband_onset_eV": null, "reflectance_percent": {"450 nm": 76, "550 nm": 73, "633 nm": 74, "650 nm": 75}, "permittivity_at_633_nm": {"ε1": -9.9, "ε2": 25}, "dip_in_reflectance": {"wavelength_nm": 570, "reflectance_percent": 73}, "interband_ε2": {"0.5 eV": 67, "0.75 eV": 20, "1 eV": 22, "1.25 eV": 23, "1.5 eV": 25, "2 eV": 24, "3 eV": 5.7, "5 eV": 3.5}, "plasmonic_quality_−ε1/ε2_at_633_nm": 0.4, "colour_CIELAB": {"L*": 89, "a*": 0, "b*": -2, "C*": 2}, "sunlight_absorbed_by_an_opaque_piece_percent": 22, "daylight_through_a_10_nm_film_percent": 17, "width_of_hyperbolic_range_eV": 0.4, "absorption_of_a_small_sphere_in_water_um2_per_um3": {"400 to 700 nm": 17, "700 to 1350 nm": 1.9}, "mean_interband_ε2_from_800_to_2500_nm": 26}, "ground_state": {"method": "r²SCAN+rVV10", "program": "dft", "energy_above_hull_meV_per_atom": 38, "magnetic_order": "none"}, "notes_on_the_results": {"notes": ["The DFT code found the electrons' ground state again for the spectrum, with its own PAW datasets, at the structure that an earlier build had relaxed. The spectrum's ε₁ includes, at each photon energy, the part from the empty bands above those that are summed, and from the atoms' cores where their datasets allow that.", "The free electrons' plasma energy is 6.44 eV (7.5 across c and 3.6 along c). The plasmon is given for light polarised across c, where the crystal conducts best. That polarisation's ε₁ first rises through zero at 5.88 eV, but with an ε₂ of 2.6 that is too damped to count as a plasmon. With such a loss a zero counts only if its width is under a fifth of its energy, and this one's width is 1.71 eV. The lowest zero that is sharp, or has little loss, is the plasmon at 15.47 eV.", "Up to 8 eV, the mean ε₂ of the transitions between bands has local peaks of 28 at 1.4 eV, 4.9 at 3.9 eV and 5.1 at 6.8 eV. For light polarised across c, the ε₂ of the transitions between bands is already over 1 at 0.3 eV, the lowest energy that is looked at, so no onset is given. A clear window, in which it stays under 1 just above the plasmon, is looked for only where the plasmon lies under 5 eV.", "At 633 nm, depending on the polarisation, it reflects 76% across c and 69% along c, a contrast of 8 points by the unrounded values.", "Between 0.5 and 5 eV, a small sphere of it in water absorbs with its most prominent peak at 4.73 eV, where its cross-section for each volume is 135 μm² per μm³ and ε is −2.8 + 2.2i for the polarisation that absorbs most. The sphere's plasmon needs ε₁ near −3.5 and a small ε₂.", "From 0.63 eV to 1.03 eV the crystal is hyperbolic: ε₁ is negative for one polarisation and positive for another, and in both larger in size than ε₂. The loss matters least at 0.80 eV, where ε is −119 + 31i across c and 38 + 17i along c. Its lower end is set by the positive ε₁, and just beyond it ε is 14 + 15i along c. Its upper end is set by the positive ε₁, and just beyond it ε is 45 + 47i along c.", "The remaining notes are on the crystal's structure and ground state.", "The crystal's relaxation began in space group Immm with 4 atoms in the primitive cell, and ended within 0.03 Å of the higher symmetry of space group I4/mmm.", "Another structure of this formula, one from the Materials Project in space group Im-3m, lies 28 meV per atom below the crystal."]}, "run_times": {"this_property": ["r²SCAN+rVV10 single point with independent-particle optics (4 atoms, 512 k-points, 33 empty bands, k·p interpolation between the k-points): 19 s on 16 vCPUs (Intel Xeon)."]}}